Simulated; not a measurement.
{"defect": "a dangling bond on O, backed by one Si", "passivant": "F in place of the O", "place": "5.8 Å into the amorphous SiO₂ from interface 1, Si(110) under SiO₂", "stack": "SiO₂ on Si(110)", "series": ["one dangling bond's passivants (at H129, a dangling bond on O, backed by one Si) in a stack of SiO₂ on Si(110), by the passivant", "F in place of the X (X is the site's own atom), at the dangling bond that H129 leaves in a stack of SiO₂ on Si(110), and in stacks of the same bonding, by the channel's share of Ge"], "model": "The clean cell has 231 atoms and is 10.9 × 11.5 Å in the plane. It repeats 19 Å of Si and 12 Å of amorphous SiO₂, with no vacuum. In the plane the Si has r²SCAN's lattice constant (a = 5.444 Å). The film is one small, fully bonded network of about 2.3 g/cm³, which stands in for the glass. The channel's atoms with one, two and three bonds to O number 10, 1 and 0 at interface 1, and 10, 0 and 0 at interface 2. The cell is one of 48 networks that were annealed by switching bonds under a model of springs, with six H atoms on chosen sorts of site. The learned potential PET-MAD relaxed the lowest, and r²SCAN chose among eight for a low energy, a clean gap, a small field in the channel and a usual density. The cell was aged until 47 anneals and pushes with PET-MAD proposed nothing that r²SCAN put 0.01 eV lower. r²SCAN then relaxed its atoms and its period. A real interface has many local structures, and this is only one.", "method": "Plane-wave PAW DFT in our DFT code, with waves that fade out about a cutoff of 510 eV and end at 561, the one k-point (¼, ¼, ¼) and 0.01 eV of Gaussian smearing. The meta-GGA r²SCAN and the screened hybrid HSE06 each relaxed all the atoms, at a fixed lattice. The learned potential PET-MAD, which knows no charge, relaxed 11 starts of the bare defect and 13 with the passivant, and proposed their forms. Rough neutral single points, and then the relaxed states' orbitals, suggested which charges could be stable with the Fermi level between about -1.6 and 2.7 eV on HSE06's scale below. No charge past ±4 was tried, nor past ±2 in a cell that differs from the clean one only by an O atom or an added H. r²SCAN relaxed the likeliest forms, and any that were built by rule, with the charge 0 or −1 when bare and 0 with the passivant. HSE06 relaxed the lowest of them, and further starts. Each charge's lowest state was then solved again with a free spin and a search for lower electronic states. A charge counts only if it stays at the defect, and its periodic images are removed by this study's own solution of Komsa and Pasquarello's model for layered dielectrics. The single points are only of the charges that HSE06 holds. So small a cell can't show a shallow level. A layer's band edges are calculated apart, in the same functional on a k-mesh, and lined up by the potential at its inner atoms. They are the bulk material's, and lack a thin layer's confinement, though a monolayer's are those of the lone sheet. A crystal's have r²SCAN's shift from spin–orbit coupling, which nothing else has, and a glass's lie in the tails of its bands. No energy has vibrations or temperature.", "known_errors": "Against 10 measured activation energies of H₂'s reaction with dangling bonds and of the H's loss, with zero-point terms, HSE06 was 0.35 eV off on average (16% of their size). That missed our marks, but beat predicting no change between like cases. The others' mean misses were: HISS 0.36 eV (17%), r²SCAN 0.39 eV (18%). At the Si and Ge of a channel, its barriers counted from H₂ in the gas were on average 0.33 eV too low (21%), and its energies to free an H atom 0.48 eV too high (18%). Some of the measured barriers count from H₂ dissolved in the oxide, which could move that first error by 0.1 eV (6%) either way. Those are all in Si, SiGe, SiC or SiO₂, and no other material's, passivant's or step's energy was checked. r²SCAN's anharmonic X–H stretches were on average 2.6% from 12 measured ones, some of them on free surfaces. That failed our check, as it did no better between like cases than predicting no change. Against 10 measured levels of dangling bonds at Si and SiC under SiO₂, HSE06 was 0.58 eV off on average (28% of the gap). That failed our check, as it did no better between like cases than predicting no change. On Si its +1/0 levels were on average 0.31 eV too low (28%), and its 0/−1 levels 0.13 eV too high (12%). On SiC those of a C adatom over a second-layer C, which may not be the measured centre, were 2.01 eV too high (62%). Against 46 measured levels of main-group defects in bulk crystals, placed in the middle of such stacks' channels, HSE06 gave a value for 43, and was 0.13 eV off on average (7% of the gap). That missed our marks, but beat predicting no change between like cases. Against 24 measured levels of transition metals placed likewise, HSE06 was 0.18 eV off on average (13% of the gap). That passed our check. Against 9 measured levels in insulators, which are less surely assigned, HSE06 gave a value for 7, and was 0.54 eV off on average (8% of the insulator's calculated gap), mostly too low. That missed our marks, but beat predicting no change between like cases. Against 36 measured valence offsets at insulators, HSE06 was 0.73 eV off on average (36% of their size), mostly too low. That missed our marks, but beat predicting no change between like cases. HSE06's isotropic hyperfine couplings were a median of 22% from 9 measured ones. That missed our marks, but beat predicting no change between like cases. This stack's HSE06 barrier for holes from Si into amorphous SiO₂, as a mean over its interfaces, is 0.91 eV (20%) under the median of 4 laboratories' measurements. This stack's HSE06 barrier for electrons from the valence edge of Si into amorphous SiO₂, as a mean over its interfaces, is 0.33 eV (8%) under the median of 2 laboratories' measurements. A 4×4 k-mesh moved r²SCAN's formation energies of seven defects by up to 0.03 eV (about 1%) in a stack on Si that is 12 Å wide, and a Si vacancy's by 0.18 eV (about 5%) in one of 11 Å. The search for forms had one round unless the method says two, and it can miss a lower one, above all in a glass. After one round, a harder search put some charge over 0.1 eV lower in r²SCAN in 18 of 70 random defects, by 0.55 eV on average (19% of those formation energies) and up to 1.3. After two, a third round did so in 8 of 50 others, by 0.47 eV on average (23% of those formation energies) and up to 1.0. A state with fewer than two unpaired electrons had our DFT code's light search for lower electronic states, and its standard one lowered none of 180 such states. In 139 defects, VASP's r²SCAN levels on the same structures differed by 0.02 eV on average (0.8% of the first layer's HSE06 gap). In 73 cases drawn at random, a wider search from another seed found a passivated form over 0.1 eV lower in r²SCAN for 21, by up to 3.44 eV (74% of its binding energy). In 69 cases, VASP's r²SCAN binding energy on the same structures differed by 0.03 eV on average (0.5%).", "notes": ["Bare: The defect may have further levels in its own layer's wider gap, since a charge whose orbital lies in the bands of Si can't be kept on it here.", "Bare: At a level outside the gap of Si, one of the two charges would in time give its carrier to those bands. It stays at the defect here, since this thin cell's gap is wider or its own atoms hold it.", "With the passivant: No other charge was run, as no form had an orbital at the defect that could take one in that range. This cell can't show a shallow level.", "With the passivant: The defect may have further levels in its own layer's wider gap, since a charge whose orbital lies in the bands of Si can't be kept on it here."], "conventions": "Edges, levels and orbitals count from each functional's own valence edge of Si, where that layer comes nearest to the bare defect. A built-in field makes that edge vary with depth, which moves any energy that changes the charge. A binding energy is what it takes to remove the passivant, and a reaction energy is negative where passivation gives energy off. An energy at an edge or at mid-gap has the Fermi level there in Si, and each defect in its lowest held charge. Atoms keep their numbers in the clean stack, added ones follow those, and z runs across the layers. Each near atom is at its periodic image nearest the defect, so a bond may cross the cell's edge. An IAO charge is an atom's charge in our DFT code's intrinsic atomic orbitals.", "band_edges_eV": {"HSE06": {"Si": {"valence": 0.0, "conduction": 1.13}, "amorphous SiO₂": {"valence": -3.54, "conduction": 3.93}}, "HISS": {"Si": {"valence": 0.0, "conduction": 1.41}, "amorphous SiO₂": {"valence": -4.03, "conduction": 4.52}}, "TASK": {"Si": {"valence": 0.0, "conduction": 1.0}, "amorphous SiO₂": {"valence": -3.31, "conduction": 5.18}}, "r²SCAN": {"Si": {"valence": 0.0, "conduction": 0.76}, "amorphous SiO₂": {"valence": -2.96, "conduction": 3.4}}, "G₀W₀ from HSE06, in the bulk crystal, on HSE06's scale, with no like correction to the defect's levels": {"known_error": "G₀W₀'s edges aren't shown to be better than the hybrids'. It has no vertex terms or vibrations, its gap of Si is 1.41 eV, or 26% over the 1.12 measured at room temperature, and a start from r²SCAN made seven crystals' gaps 6 to 15% narrower.", "Si": {"valence": -0.55, "conduction": 0.86}}}, "reaction_energy_at_mid-gap_eV": {"exchanging atoms with F₂ molecules and O₂ molecules": {"HSE06": -2.91, "HISS": -3.07, "r²SCAN": -2.75}}, "effect on the gap of Si": {"bare, it has the charge −1 across the gap, as a fixed charge or an ionised acceptor; with the passivant, it is neutral across the gap": ["HSE06", "HISS", "r²SCAN"]}, "lowest_held_charges_as_the_Fermi_level_rises_through_that_gap": {"bare": {"HSE06": ["−1"], "HISS": ["−1"], "TASK": ["−1"], "r²SCAN": ["−1"]}, "passivated": {"HSE06": ["0"], "HISS": ["0"], "r²SCAN": ["0"]}}, "charge_transition_levels_eV": {"bare": {"0/−1": {"HSE06": -0.41, "HISS": -0.14, "TASK": -0.36}}, "passivated": "No deep level was found."}, "agreement_of_the_functionals": {"all_give_the_reaction_with_the_elements_one_sign": true, "all_give_one_effect_on_the_gap": true}, "bare_at_mid-gap_in_HSE06": [{"charge": "−1", "net_spin_moment_mu_B": 0, "atoms": [{"atom": "O128", "bonds_angstrom": {"Si140": 1.585, "Si134": 1.802}, "bond_angles_degrees": [131.8], "iao_charge": -0.94, "iao_charge_in_the_clean_stack": -0.86}], "new_bonds_angstrom": {"O128–Si134": 1.8}, "largest_move_of_a_host_atom_angstrom": {"within 5 Å": 1.31, "beyond": 0.43}, "localised_orbitals": [{"eV": -2.41, "spin": "both", "filling": 1.0, "share_on_the_near_atoms": 0.63, "largest_shares": {"O181": 0.25, "O128": 0.21, "O178": 0.05}}], "included_correction_for_periodic_images_eV": 0.12}], "passivated_in_HSE06": [{"charge": "0", "net_spin_moment_mu_B": 0, "atoms": [{"atom": "F232", "bonds_angstrom": {"Si140": 1.576}, "iao_charge": -0.54}], "new_bonds_angstrom": {"Si140–F232": 1.58}, "largest_move_of_a_host_atom_angstrom": {"within 5 Å": 0.06, "beyond": 0.04}, "included_correction_for_periodic_images_eV": 0.0, "near_atoms_angstrom": {"F232": [0.0, 0.0, 0.0], "Si140": [1.53, 0.35, 0.07], "O215": [2.0, 0.13, 1.59], "O167": [1.72, 1.86, -0.47], "O160": [2.33, -0.61, -0.95], "O178": [1.09, -2.97, 0.94], "Si156": [1.13, 2.61, -1.78], "O187": [0.11, -1.59, 2.96], "O225": [-1.52, -2.8, 1.24], "O222": [1.01, 1.54, -2.98], "Si134": [-0.11, -2.87, 2.01], "O191": [-0.24, 3.31, -1.29], "O163": [-3.39, -1.05, -1.27], "Si147": [3.19, -0.65, 2.38], "O228": [0.14, -0.64, -3.99], "Si150": [3.55, -1.58, -1.31], "O211": [0.48, 2.94, 2.9]}}], "run_times": ["r²SCAN relaxation in our DFT code, 7 runs (230 to 231 atoms): 48 to 351 s each on 16 vCPUs (AMD EPYC).", "search of the defect's forms with the learned potential PET-MAD, 2 runs (230 atoms): 113 to 170 s each on 16 vCPUs (AMD EPYC, Intel Xeon).", "r²SCAN single point with a search for lower states in our DFT code, 2 runs (230 to 231 atoms): 83 to 91 s each on 16 vCPUs (AMD EPYC).", "r²SCAN rough single points on the proposed forms in our DFT code, 2 runs (230 atoms): 58 to 89 s each on 16 vCPUs (AMD EPYC, Intel Xeon).", "HSE06 relaxation in our DFT code, 2 runs (230 to 231 atoms): 191 to 241 s each on 16 vCPUs (AMD EPYC).", "HSE06 single point with a search for lower states in our DFT code, 2 runs (230 to 231 atoms): 29 to 36 s each on one H100.", "HSE06 relaxation in our DFT code, 3 runs (230 atoms): 13 to 44 s each on one H100.", "HSE06 relaxation in our DFT code (230 atoms): 24 s on one H200.", "HSE06 single point with a search for lower states in our DFT code, 2 runs (230 atoms): 37 to 60 s each on one H200.", "HISS single point with a search for lower states in our DFT code, 2 runs (230 atoms): 58 to 75 s each on one H200.", "HISS single point with a search for lower states in our DFT code, 2 runs (230 to 231 atoms): 43 to 59 s each on one H100.", "TASK single point with a search for lower states in our DFT code, 3 runs (230 to 231 atoms): 82 to 562 s each on 16 vCPUs (AMD EPYC, Intel Xeon).", "r²SCAN relaxation in our DFT code (230 atoms): 9 s on one H100.", "r²SCAN single point with a search for lower states in our DFT code (230 atoms): 11 s on one H100."]}